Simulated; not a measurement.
{"formula": "Sc3Co2Si2", "space_group": "Pbcm", "property": "Bader charges", "method": {"name": "r²SCAN, with Bader's analysis of the density", "program": "our DFT code", "known_error": "In our tests on over 100 crystals, our DFT code's and VASP's mean charges of an element differed by 0.01 e in the median, and by about 0.3 e at most, in perchlorates, where our DFT code's match a calculation with all the electrons."}, "notes": ["Sites are numbered by element in the order of the structure's list, and are given only where an element's atoms differ by 0.05 e or more.", "A Bader charge is not an oxidation state: in a salt it's usually smaller, and in an alloy it also counts how the atoms share the space.", "Our own script averages the atoms' charges, and gives any maximum of the density on a bond between two like atoms of a non-metal or metalloid to those atoms.", "Electrons between the atoms, as in an electride, count as an atom's unless the density has a maximum there.", "The remaining notes are on the crystal's structure and ground state.", "r²SCAN puts the magnetic metals Cr, Fe and Co too low in energy beside many of their compounds, so one that has been made can seem unstable, most of all where that element is among its competing phases."], "caution": "The crystal's structure or ground state is in some doubt; see the notes after the results.", "structure": {"cell": {"a": 5.212, "b": 7.234, "c": 11.924}, "sites": [["Sc", "4d", 0.1248, 0.2432, 0.25], ["Sc", "8e", 0.3588, 0.6035, 0.1009], ["Co", "8e", 0.1451, 0.5299, 0.5873], ["Si", "4c", 0.1139, 0.25, 0], ["Si", "4d", 0.3618, 0.8952, 0.25]], "relaxed_in": "r²SCAN", "starting_structure": "a calculated one from the Alexandria database"}, "values": {"mean_charges_e": {"Sc": 1.51, "Co": -1.22, "Si": -1.04}, "charges_of_unlike_sites_e": {"Si1": -0.57, "Si2": -1.52}, "mean_basin_volumes_Å3": {"Sc": 11.5, "Co": 17.8, "Si": 21.2}}, "ground_state": {"method": "r²SCAN", "program": "our DFT code", "energy_above_hull_meV_per_atom": 42, "magnetic_order": "ferromagnetic", "kind_of_order_is_decided_in_this_method": false}, "notes_on_the_results": {"notes": ["The remaining notes are on the crystal's structure and ground state.", "The magnetic order is undecided, since the lowest states are too close to rank with confidence. DFT often gives a metal weak moments that the real one lacks, so this one's may not be real."]}, "run_times": {"this_property": ["Our DFT code, r²SCAN single point with Bader charges (28 atoms, 210 k-points, spin-polarised): 2.9 min on 16 vCPUs (Intel Xeon)."]}}